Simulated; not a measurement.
{"formula": "Ag2TeSe3", "space_group": "Cc", "property": "Seebeck coefficient against doping and temperature", "of": {"carriers": "electrons"}, "method": {"name": "Boltzmann equation at a constant relaxation time, on HSE06's bands with spin–orbit coupling, as our own script fitted them to its levels and r²SCAN's", "program": "The DFT code and BoltzTraP2 26.3.1", "known_error": "In our tests on five undoped semimetals at 300 K, it had the wrong sign in two, and missed the measured coefficients by 8 to 79 μV/K, while it gave another, Fe₂VAl, a false gap of about 1 eV. In later tests with the DFT code on ScAs and WSi₂, whose bands overlap by over 1 eV, it had the right signs, and missed their small coefficients by up to 7 μV/K. Our only test on a doped crystal whose bands overlap by over 0.1 eV in r²SCAN was Cu₃SbSe₄, which is really a semiconductor, and there it missed measured coefficients by up to 370 μV/K."}, "notes": ["BoltzTraP2 interpolated the bands from 749 k-points that symmetry leaves distinct, and misses further points near the edges by about 12 meV.", "Each mass is that of one parabolic band with as many electrons and the same conductivity or Seebeck coefficient. Those are of the electrons alone, and count the undoped crystal's own among them.", "The values without an axis are for grains of all orientations side by side. In so low a symmetry the axes are the conductivity's principal ones, which are found anew at each doping and temperature.", "While one sign of carrier conducts, the coefficient depends on how the relaxation time changes with energy, and not on its length. The second set of values has scattering in proportion to the density of states, which in doped crystals missed measurements by more, nearly always falling short, and sometimes had the wrong sign.", "Doping only moves the Fermi level in the static crystal's bands, which is crude at 10²¹ per cm³. Phonon drag and polarons are left out, and whether the crystal can be so doped or so heated isn't calculated.", "The remaining notes are on the crystal's structure and ground state.", "r²SCAN+rVV10 puts Cu's and Ag's filled d levels too high, so such a compound's gap is typically 0.6 to 1.1 eV too narrow, and can close."], "caution": "Some of these results are doubtful; see the notes after them.", "values": {"seebeck_coefficient_microvolt_per_K": null}, "structure": {"cell": {"a": 6.919, "b": 12.022, "c": 7.983, "beta": 124.62}, "sites": [["Ag", "4a", 0, 0.003, 0], ["Ag", "4a", -0.0092, 0.3349, 0.5084], ["Te", "4a", 0.0079, 0.33, 0.014], ["Se", "4a", 0.4813, 0.3443, 0.2291], ["Se", "4a", 0.4883, -0.0056, 0.2264], ["Se", "4a", 0.4897, 0.3229, 0.7483]], "relaxed_in": "r²SCAN+rVV10", "starting_structure": "a calculated one from the Alexandria database"}, "ground_state": {"method": "r²SCAN+rVV10", "program": "dft", "energy_above_hull_meV_per_atom": 4, "magnetic_order": "none"}, "notes_on_the_results": {"notes": ["The interpolation misses further points near the edges by about 12 meV, which is more than our check allows. So the figures are only a guide, and aren't counted as this crystal's values.", "The bands are r²SCAN's, corrected by a fit to HSE06's own levels at 63 k-points. Near the edges the fit misses a point that is left out of it by about 29 meV, on average.", "The bands have a gap of 0.05 eV, against an overlap of 0.14 eV in r²SCAN with spin–orbit coupling. A narrow gap or an overlap can change much with the method, and these results with it. HSE06 was made self-consistent on a thin k-mesh, which can widen a narrow gap by about 0.05 eV.", "Within 0.3 eV of their bottom, the conduction bands have minima at a point near k = (0.08, 0.86, 0.05) (2 valleys, in one spin–orbit branch), at a point near k = (0.22, 0, 0.35) (2 valleys, in one spin–orbit branch, 0.05 eV higher), at a point near k = (0.25, 0, −0.65) (2 valleys, in one spin–orbit branch, 0.07 eV higher), at the zone-boundary point k = (0.5, 0.5, 0) (2 valleys, 0.11 eV higher) and further off at other points. Here k is in the reciprocal axes of the conventional cell. Near the conduction band's bottom the fit misses one of HSE06's own levels by 29 meV, so a valley there may be only the fit's, and the electrons' masses and coefficients may be well off. Valleys with a barrier of under 15 meV between them count as one. Where the coupling parts the spins, a valley that is named for a point may lie beside it.", "If the real crystal has a gap, even HSE06 may leave it too narrow or closed, since the structure was relaxed without one, which can move the bonds that set it.", "The undoped crystal's own electrons and holes change the coefficient by 10 μV/K or more up to 10¹⁹ per cm³ at 300 K, up to 10²⁰ at 600 K and up to 10²⁰ at 900 K, and the second set's often at heavier doping and lower temperature too. Those values hang on the gap, and on giving electrons and holes the same relaxation time.", "The undoped values hang on the gap, and the coefficient above all on the assumption that electrons and holes have the same relaxation time. At 300, 600 and 900 K the two sets disagree even in its sign, so the bands alone don't settle it.", "The highest power factor is sought among the dopings of 10¹⁷ to 10²¹ per cm³ that give the coefficient the carriers' own sign, and leave the Fermi level within 0.5 eV of the gap. At 300 K its coefficient is under 100 μV/K in size, so the carriers' own conduction of heat would leave a poor thermoelectric.", "The remaining notes are on the crystal's structure and ground state.", "The crystal's relaxation moved far from the starting structure."]}, "run_times": {"this_property": ["r²SCAN single point (12 atoms, 36 k-points): 26 s on 4 vCPUs (Intel Xeon).", "r²SCAN single point (12 atoms, 7×7×7 k-mesh): 39 s on 16 vCPUs (Intel Xeon).", "r²SCAN single point with band energies, 3 runs (12 atoms, 192 k-points): from 13 s (bands at 30 k-points) to 68 s (bands at 272 k-points) on 16 vCPUs, summing to 2.0 min.", "r²SCAN+SOC single point with band energies, 18 runs (12 atoms, 6×6×6 k-mesh): from 73 s (bands at 20 k-points) to 3.6 min (bands at 74 k-points) on 16 vCPUs (Intel Xeon), summing to 41 min.", "Gaussian-process model of a hybrid's correction to the bands, 5 runs: 4 to 8 s each on 4 vCPUs (AMD EPYC), summing to 29 s.", "HSE06+SOC single point with band energies, 9 runs (12 atoms, 20 k-points, bands at 6 k-points, light settings): 2.8 to 4.4 min each on 32 vCPUs (Intel Xeon), summing to 35 min.", "BoltzTraP2, band interpolation and Boltzmann transport (12 atoms, 14 bands, 749 irreducible k-points): 50 s on 4 vCPUs (AMD EPYC).", "BoltzTraP2, band interpolation and search for valleys (12 atoms, 14 bands, 749 irreducible k-points): 40 s on 4 vCPUs (AMD EPYC).", "Together these used 31 vCPU-hours."]}}